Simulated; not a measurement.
{"material": "amorphous SiO₂/largely crystalline HfO₂ with an oxide layer of 75% Sc and 25% V", "family": "dipole layers between amorphous silica and largely crystalline hafnia", "design": {"dopant": "V", "codopant": "Sc", "share": 75}, "added_cations_1e14_per_cm2": {"Sc": 5.44, "V": 1.81}, "method": "Learned potentials made this structure. NEP89 quenched the two films, and PET-MAD relaxed them, and then, with every mass set to 25 u, melted the middle of the stack at 5000 K, held it at 3200 K for 4.5 ps, cooled it to 1400 K in 9 ps and then to 100 K, and relaxed it. r²SCAN at 500 eV (PAW, Γ point, dipole correction) then relaxed it for up to 12 steps, towards 0.12 eV/Å. Atoms tagged 0 stayed where the potentials put them, and those tagged 2 moved as one body. The undoped stacks' and crystalline oxides' values were calculated beforehand in the DFT code, with the same PAW files. A threshold shift is the vacuum step of a blank, which is the same stack with a layer of HfO₂, less this stack's.", "check_against_measurements": "This method missed its check: for six elements, differences between mean shifts were 0.32 V off, where 0.25 was allowed and predicting no change gives 0.44. That supports a large change's direction, and not its size. The other quantities are unchecked. Measured with Sc alone, in other stacks: −0.05 V for a whole film of its oxide, with fixed charge taken out (Adachi et al., ECS Transactions 11(4), 157, 2007). No measured shift was compared for V.", "limits": "There is no silicon channel, gate metal or fixed charge, and the layer was put at the interface by hand. The potentials have no explicit long-range electrostatics. PET-MAD's energies favour large dipoles more than r²SCAN's do, so it probably exaggerates differences between layers. The slab's free faces can set its gap. The melt's height is fixed by an assumed volume for each oxide, which the added thickness mostly repeats.", "note": "This is one small glass. Its step scatters from glass to glass by 0.6 to 1.2 V, depending on the layer, so only the mean of many is a prediction. A state's shares are as the DFT code divides it among the atoms, and another division would give other shares.", "zero_of_the_shifts": "The blank only adds HfO₂ to HfO₂, which should shift nothing, yet its vacuum step lies 0.26 ± 0.05 V from that of the stack with no layer, for an unknown cause. So the zero of these shifts is unsure by about that much, and those from the blank were mostly more negative than the measured ones. This layer's mean shift is negative from the blank and positive from the stack with no layer, so the calculation doesn't show which way it moves a threshold.", "threshold_shift_of_all_cells_V": {"mean": -0.195, "standard_error": 0.083, "cells": 126, "mean_from_the_stack_with_no_layer": 0.074}, "r2SCAN": {"vacuum_step_hafnia_less_silica_eV": -1.384, "slab_gap_eV": 2.449, "highest_filled_state_shares": {"O": 0.94, "Si": 0.0, "Hf": 0.05, "Sc": 0.0, "V": 0.0}, "lowest_empty_state_shares": {"O": 0.29, "Si": 0.0, "Hf": 0.01, "Sc": 0.03, "V": 0.67}, "threshold_shift_V": -0.392, "largest_force_left_eV_per_angstrom": 0.057, "dopants": {"Sc": {"effective_coordination_number": 4.73, "oxygen_bond_angstrom": 2.055, "share_of_its_oxygens_on_Si": 0.44, "share_of_its_oxygens_on_Hf": 0.59}, "V": {"effective_coordination_number": 3.83, "oxygen_bond_angstrom": 1.703, "share_of_its_oxygens_on_Si": 0.38, "share_of_its_oxygens_on_Hf": 0.25}}, "Si_O_Si_bridges": 40, "oxygens_on_one_Si": 16, "O_O_bonds": 0}, "structure_from_the_learned_potentials": {"cell_angstrom": [10.5, 10.5, 30.0], "elements": "O O Si O Si Si Si O O O O Si O O O O O O O Si O Si O Si O Si Si O O Si O Si O O O O O Si O O Si O Si Si O O Si O O O O Si Si O O O Si O Si O O O O O O O O Si O Si Si O O O O O Hf O O Hf Hf Hf O O Hf O O O O O Hf O O Hf Hf Hf Hf O O O O O Hf O Hf O O O Hf O O O O O O O Hf Hf Hf Hf Hf O Hf Hf O O O O O O Hf O O Hf O O O Hf O O Hf O O O Sc O O V O O O O O O V Sc Sc O O O O Sc O Sc O Sc", "tags": "1010111001001001011010101001001001000011101110100000010011100111011000101121211111112112222112121211112112212112222211111121211111112111122111111111111111111111111111", "positions_angstrom": [[3.599, 1.469, 10.387], [4.858, 1.587, 7.963], [4.852, 6.722, 9.858], [4.294, 5.002, 7.041], [9.907, 2.48, 13.938], [3.469, 1.942, 11.95], [1.155, 7.147, 16.835], [9.667, 4.363, 6.446], [8.791, 8.791, 8.589], [9.665, 3.836, 13.08], [9.619, 6.216, 8.109], [8.195, 3.984, 7.066], [3.851, 5.71, 10.648], [8.882, 0.385, 5.494], [7.023, 5.058, 6.71], [1.787, 8.579, 17.149], [2.601, 3.229, 6.23], [0.783, 8.91, 12.429], [8.96, 2.71, 10.849], [2.325, 1.642, 6.33], [8.123, 8.39, 15.169], [7.65, 1.052, 6.34], [4.293, 6.74, 15.1], [9.894, 7.629, 8.845], [6.684, 6.254, 15.513], [5.708, 5.776, 7.298], [1.197, 8.036, 6.57], [8.611, 8.389, 12.19], [0.794, 8.129, 8.167], [0.125, 5.529, 7.015], [5.747, 7.557, 10.881], [8.999, 10.402, 8.595], [2.305, 1.253, 7.934], [2.756, 6.143, 13.036], [0.942, 1.291, 5.588], [7.701, 0.554, 7.892], [5.988, 5.991, 8.886], [3.509, 1.893, 8.84], [8.501, 10.202, 17.102], [6.748, 3.847, 11.246], [3.711, 5.152, 12.151], [0.524, 9.231, 5.717], [6.584, 4.456, 12.751], [2.842, 7.015, 14.413], [9.425, 5.253, 15.168], [8.339, 3.732, 8.663], [9.33, 5.348, 13.552], [3.242, 3.494, 8.85], [4.696, 9.592, 7.406], [5.389, 7.23, 6.636], [7.774, 2.646, 6.287], [4.857, 0.524, 6.705], [4.173, 8.086, 7.314], [8.536, 5.497, 10.509], [3.883, 7.493, 8.808], [3.593, 0.827, 5.721], [8.139, 3.985, 10.268], [10.436, 9.954, 15.105], [10.14, 7.891, 12.012], [1.544, 5.079, 7.675], [6.196, 0.616, 5.807], [1.046, 3.075, 17.505], [2.292, 1.158, 12.664], [10.203, 7.506, 10.418], [0.556, 6.672, 5.949], [9.254, 0.284, 10.171], [10.251, 6.49, 12.898], [10.387, 0.167, 6.074], [2.803, 8.039, 6.453], [2.924, 4.26, 7.445], [8.917, 1.228, 11.451], [10.269, 0.291, 7.685], [5.112, 2.741, 20.994], [8.587, 0.755, 21.666], [6.102, 4.531, 22.682], [6.53, 4.377, 19.417], [1.828, 6.277, 23.659], [7.423, 7.467, 18.017], [10.032, 6.548, 19.806], [1.476, 6.027, 19.926], [7.402, 1.502, 16.535], [1.912, 2.84, 19.423], [4.871, 1.426, 12.685], [8.511, 8.151, 21.66], [9.513, 1.029, 23.437], [8.818, 2.299, 15.162], [2.72, 0.713, 15.552], [6.101, 1.03, 22.689], [8.299, 2.778, 23.783], [3.157, 8.029, 23.62], [6.99, 6.283, 22.064], [4.895, 7.951, 19.397], [10.213, 9.469, 19.433], [1.828, 9.774, 23.662], [3.957, 7.999, 21.484], [6.991, 2.78, 22.064], [5.343, 3.13, 18.418], [8.297, 6.273, 23.779], [5.762, 9.289, 13.336], [2.276, 7.98, 20.096], [7.459, 9.804, 19.864], [2.975, 1.175, 20.052], [9.514, 4.529, 23.424], [10.035, 7.625, 16.844], [3.328, 9.572, 16.426], [3.153, 1.027, 23.61], [0.076, 2.771, 22.72], [8.849, 4.884, 17.723], [6.991, 9.781, 22.067], [8.455, 4.643, 21.752], [2.618, 6.189, 21.789], [8.296, 9.775, 23.79], [0.075, 6.276, 22.723], [0.075, 9.775, 22.732], [6.1, 8.031, 22.691], [0.788, 4.524, 24.497], [4.044, 4.481, 21.778], [4.032, 1.079, 21.786], [5.896, 6.312, 18.904], [8.822, 4.575, 19.731], [2.426, 2.622, 16.059], [6.272, 3.184, 16.605], [9.513, 8.029, 23.432], [8.748, 8.079, 19.597], [3.155, 4.531, 23.609], [6.612, 0.702, 14.824], [5.276, 9.155, 16.589], [2.567, 9.841, 21.731], [8.166, 2.66, 20.287], [3.451, 2.658, 17.884], [5.33, 4.728, 15.47], [5.025, 9.871, 21.049], [0.787, 1.029, 24.506], [9.038, 0.916, 19.587], [3.051, 4.535, 19.877], [3.412, 10.039, 18.362], [0.372, 4.166, 19.972], [1.826, 2.776, 23.657], [0.786, 8.023, 24.504], [6.503, 3.62, 14.094], [1.812, 9.966, 19.736], [5.064, 6.192, 21.071], [8.862, 2.124, 17.839], [2.64, 2.843, 21.826], [5.964, 8.071, 15.059], [1.588, 6.584, 15.375], [0.509, 1.277, 19.714], [9.33, 9.155, 16.045], [7.484, 0.75, 12.085], [7.759, 5.646, 12.979], [1.5, 6.06, 17.933], [5.182, 5.31, 12.87], [7.568, 6.386, 20.158], [3.566, 3.883, 15.163], [6.177, 0.406, 13.216], [1.497, 10.196, 13.655], [7.584, 7.048, 11.258], [9.907, 1.268, 12.81], [2.808, 8.682, 14.444], [3.324, 3.572, 12.094], [6.129, 1.201, 18.183], [9.83, 3.5, 16.614], [4.994, 5.138, 17.519], [8.364, 6.38, 16.493], [0.722, 2.695, 14.873], [5.463, 9.773, 18.833]]}, "structure_after_r2SCAN": {"cell_angstrom": [10.5, 10.5, 30.0], "elements": "O O Si O Si Si Si O O O O Si O O O O O O O Si O Si O Si O Si Si O O Si O Si O O O O O Si O O Si O Si Si O O Si O O O O Si Si O O O Si O Si O O O O O O O O Si O Si Si O O O O O Hf O O Hf Hf Hf O O Hf O O O O O Hf O O Hf Hf Hf Hf O O O O O Hf O Hf O O O Hf O O O O O O O Hf Hf Hf Hf Hf O Hf Hf O O O O O O Hf O O Hf O O O Hf O O Hf O O O Sc O O V O O O O O O V Sc Sc O O O O Sc O Sc O Sc", "tags": "1010111001001001011010101001001001000011101110100000010011100111011000101121211111112112222112121211112112212112222211111121211111112111122111111111111111111111111111", "positions_angstrom": [[3.604, 1.447, 10.373], [4.858, 1.587, 7.963], [4.853, 6.723, 9.853], [4.294, 5.002, 7.041], [9.895, 2.468, 13.838], [3.437, 1.939, 11.918], [1.144, 7.183, 16.726], [9.667, 4.363, 6.446], [8.791, 8.791, 8.589], [9.704, 3.824, 12.967], [9.619, 6.216, 8.109], [8.195, 3.984, 7.066], [3.858, 5.688, 10.604], [8.882, 0.385, 5.494], [7.023, 5.058, 6.71], [1.786, 8.613, 17.04], [2.601, 3.229, 6.23], [0.788, 8.907, 12.396], [8.882, 2.674, 10.826], [2.325, 1.642, 6.33], [8.109, 8.318, 15.032], [7.65, 1.052, 6.34], [4.261, 6.719, 15.049], [9.894, 7.629, 8.845], [6.666, 6.199, 15.425], [5.708, 5.776, 7.298], [1.197, 8.036, 6.57], [8.606, 8.387, 12.165], [0.794, 8.129, 8.167], [0.125, 5.529, 7.015], [5.747, 7.542, 10.886], [8.999, 10.402, 8.595], [2.305, 1.253, 7.934], [2.741, 6.141, 12.96], [0.942, 1.291, 5.588], [7.701, 0.554, 7.892], [5.988, 5.991, 8.886], [3.509, 1.893, 8.84], [8.433, 10.169, 16.95], [6.706, 3.888, 11.186], [3.711, 5.144, 12.107], [0.524, 9.231, 5.717], [6.563, 4.459, 12.705], [2.832, 7.018, 14.328], [9.448, 5.217, 15.062], [8.339, 3.732, 8.663], [9.341, 5.322, 13.452], [3.242, 3.494, 8.85], [4.696, 9.592, 7.406], [5.389, 7.23, 6.636], [7.774, 2.646, 6.287], [4.857, 0.524, 6.705], [4.173, 8.086, 7.314], [8.579, 5.469, 10.513], [3.883, 7.493, 8.808], [3.593, 0.827, 5.721], [8.121, 3.98, 10.253], [10.401, 9.941, 14.995], [10.138, 7.899, 11.993], [1.544, 5.079, 7.675], [6.196, 0.616, 5.807], [1.072, 3.09, 17.369], [2.211, 1.205, 12.597], [10.19, 7.5, 10.408], [0.556, 6.672, 5.949], [9.265, 0.26, 10.16], [10.252, 6.486, 12.842], [10.387, 0.167, 6.074], [2.803, 8.039, 6.453], [2.924, 4.26, 7.445], [8.872, 1.195, 11.417], [10.269, 0.291, 7.685], [5.169, 2.73, 20.772], [8.636, 0.749, 21.496], [6.157, 4.529, 22.505], [6.608, 4.377, 19.256], [1.882, 6.275, 23.482], [7.429, 7.455, 17.857], [10.078, 6.55, 19.665], [1.518, 6.022, 19.785], [7.392, 1.523, 16.42], [1.948, 2.832, 19.263], [4.802, 1.387, 12.685], [8.574, 8.146, 21.483], [9.567, 1.027, 23.26], [8.783, 2.32, 15.038], [2.715, 0.684, 15.431], [6.156, 1.028, 22.512], [8.353, 2.776, 23.606], [3.212, 8.027, 23.443], [7.045, 6.281, 21.887], [4.93, 7.94, 19.25], [10.253, 9.469, 19.258], [1.882, 9.772, 23.485], [4.011, 8.002, 21.308], [7.046, 2.778, 21.887], [5.345, 3.101, 18.371], [8.351, 6.271, 23.602], [5.723, 9.252, 13.247], [2.316, 7.978, 19.942], [7.503, 9.782, 19.707], [3.009, 1.172, 19.889], [9.569, 4.527, 23.247], [10.02, 7.642, 16.755], [3.36, 9.558, 16.303], [3.208, 1.025, 23.433], [0.131, 2.769, 22.543], [8.9, 4.876, 17.586], [7.046, 9.779, 21.89], [8.491, 4.645, 21.592], [2.687, 6.183, 21.624], [8.351, 9.773, 23.613], [0.13, 6.274, 22.546], [0.13, 9.773, 22.555], [6.155, 8.029, 22.514], [0.842, 4.522, 24.32], [4.096, 4.482, 21.61], [4.079, 1.065, 21.606], [5.924, 6.296, 18.756], [8.88, 4.598, 19.579], [2.438, 2.601, 15.937], [6.253, 3.17, 16.529], [9.568, 8.027, 23.255], [8.793, 8.079, 19.416], [3.21, 4.529, 23.432], [6.591, 0.674, 14.736], [5.31, 9.139, 16.457], [2.629, 9.836, 21.56], [8.242, 2.663, 20.138], [3.481, 2.618, 17.721], [5.296, 4.694, 15.41], [5.08, 9.867, 20.878], [0.842, 1.027, 24.329], [9.084, 0.908, 19.428], [3.106, 4.521, 19.71], [3.477, 10.022, 18.225], [0.425, 4.171, 19.841], [1.881, 2.774, 23.48], [0.841, 8.021, 24.327], [6.465, 3.581, 14.014], [1.851, 9.957, 19.56], [5.121, 6.182, 20.899], [8.905, 2.088, 17.683], [2.713, 2.839, 21.662], [5.957, 8.008, 14.943], [1.547, 6.631, 15.258], [0.55, 1.271, 19.536], [9.285, 9.134, 15.913], [7.426, 0.71, 12.012], [7.758, 5.624, 12.935], [1.524, 6.081, 17.8], [5.175, 5.331, 12.836], [7.618, 6.396, 19.993], [3.535, 3.884, 15.031], [6.13, 0.366, 13.144], [1.51, 10.202, 13.607], [7.61, 7.042, 11.194], [9.864, 1.233, 12.752], [2.836, 8.679, 14.342], [3.341, 3.566, 12.048], [6.166, 1.198, 18.099], [9.856, 3.482, 16.481], [4.964, 5.108, 17.441], [8.373, 6.353, 16.352], [0.71, 2.64, 14.772], [5.53, 9.741, 18.657]]}, "run_times": ["melt and quench of 2 cells with the learned potential PET-MAD, 64 runs (166 atoms): 2,687 to 6,491 s each on 4 vCPUs (AMD EPYC, Intel Xeon).", "r²SCAN relaxation, 128 runs (166 atoms): 112 to 1,077 s each on 16 vCPUs (AMD EPYC, Intel Xeon).", "HSE06 single point, 4 runs (166 atoms): 555 to 1,062 s each on 16 vCPUs (AMD EPYC, Intel Xeon)."]}